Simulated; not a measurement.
{"formula": "PdInTe4", "space_group": "C2/m", "property": "orbital make-up of the electronic states", "method": {"name": "r²SCAN+rVV10, with Löwdin's projections of the states", "program": "our DFT code", "known_error": "In our tests on 61 crystals, our DFT code and VASP agreed within 0.05 eV on a centre and 1 point on a share nine times in ten, but another choice of orbitals often changes a share by 10 to 60% of itself, and typically moves a centre by 0.1 eV, or by 0.3 for an early metal's d and 0.7 for a metal's p."}, "notes": ["Our DFT code projects the states on free atoms' orbitals, made orthogonal by Löwdin's method, and our own script averages over energy, so counts and shares are approximate.", "A shell's centre is the mean energy of the middle 80% of its filled states, over all its element's atoms, and its marks are the means around their 10% and 90% points. Its count includes its share of the bonds, so a formally empty shell has one too.", "Energies are from the Fermi level, and states are counted down to −12 eV, or −17 for In 5s, In 5p, Te 5s and Te 5p. A shell may have gaps between its marks, so its centre is a mean and needn't be a level. Weight in a distant band can pull a mark far out, and the centre too.", "Densities of states are of both spins, and are converged to about 5%, except beside narrow peaks and in dips. Those at the Fermi level are averaged over about 0.1 eV, so beside a steep edge they take in its tail.", "The rest of the states lies in shells that aren't named, such as most elements' outer s, or in no orbital, as between the atoms. Most metals' empty p shells aren't projected on, so their neighbours' counts and shares take in part of that weight.", "These states are calculated without spin–orbit coupling, which would split In 5p and Te 5p."], "values": {"filled_shells": {"Pd 4d": {"electrons_per_atom": 9.2, "centre_eV": -3.68, "lower_mark_eV": -5.0, "upper_mark_eV": -2.2}, "In 5s": {"electrons_per_atom": 1.2, "centre_eV": -5.88, "lower_mark_eV": -11.1, "upper_mark_eV": -2.4}, "In 5p": {"electrons_per_atom": 1.9, "centre_eV": null, "lower_mark_eV": null, "upper_mark_eV": -1.0}, "Te 5s": {"electrons_per_atom": 1.8, "centre_eV": -11.36, "lower_mark_eV": -12.7, "upper_mark_eV": -6.7}, "Te 5p": {"electrons_per_atom": 4.1, "centre_eV": -3.05, "lower_mark_eV": -5.7, "upper_mark_eV": -0.7}}, "states_at_the_fermi_level_per_eV_per_atom": 0.46, "mean_states_per_eV_per_atom_in_ranges_from_the_fermi_level": {"−1.5 to 0 eV": 0.55, "−0.3 to 0 eV": 0.48, "0 to 0.3 eV": 0.45, "0 to 1.5 eV": 0.48}, "shares_at_the_fermi_level_percent": {"Te 5p": 78, "Pd 4d": 9, "In 5p": 4, "Te 5s": 4, "In 5s": 1, "the rest": 3}, "states_at_the_fermi_level_per_eV_per_atom_of_its_element": {"Pd 4d": 0.26, "In 5s": 0.04, "In 5p": 0.12, "Te 5s": 0.025, "Te 5p": 0.54}}, "structure": {"cell": {"a": 12.838, "b": 4.161, "c": 7.293, "beta": 122.68}, "sites": [["Pd", "2a", 0, 0, 0], ["In", "2d", 0, 0.5, 0.5], ["Te", "4i", 0.1415, 0, 0.8241], ["Te", "4i", 0.3649, 0, 0.7277]], "relaxed_in": "r²SCAN+rVV10", "starting_structure": "a calculated one from the Alexandria database"}, "ground_state": {"method": "r²SCAN+rVV10", "program": "our DFT code", "energy_above_hull_meV_per_atom": 76, "magnetic_order": "none"}, "notes_on_the_results": {"notes": ["Part of In 5p lies far down, among the s bands, which pull its lower mark down to −12.1 eV, and can pull its centre too, which comes out at −5.29 eV, so neither is given as a value.", "Within 1.5 eV of the Fermi level the density of states, per eV and atom and averaged over about 0.1 eV, is highest (0.68) at −1.35 eV. Within 1.5 eV of the Fermi level it is lowest (0.44) at +1.00 eV."]}, "run_times": {"this_property": ["Our DFT code, r²SCAN+rVV10 single point with density of states (6 atoms, 10×10×10 k-mesh, 18×18×18 k-mesh for the density of states): 50 s on 16 vCPUs (AMD EPYC)."]}}